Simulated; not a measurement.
{"formula": "Ba2MnMoO6", "space_group": "Fm-3m", "property": "electronic permittivity and Born charges", "method": {"name": "HSE06 perturbation theory, with the ions held, on the structure from r²SCAN+U (U = 1.7 eV on Mn and 2.7 eV on Mo), in its magnetic order and averaged over that order's domains", "program": "dft", "known_error": "In our tests of HSE06 on 15 magnetic insulators, beside four in which it gave no value or didn't finish, the electronic permittivity was typically 6% from the measured one, and no crystal's mean error was much over 10%, except in two compounds of Eu, whose values were 20 and 51% too high."}, "notes": ["The indices and the reflectance, at normal incidence, hold well below the gap and above the vibrations, and the polarisability is by Clausius and Mossotti's relation.", "Tensors have x along a and y in the plane of a and b, and a Born tensor is that of the atom at its site's listed position, with a row for each direction of the field.", "The structure's stability wasn't tested in HSE06.", "The remaining notes are on the crystal's structure and ground state.", "In our tests on oxides of divalent Mn or Ni, the gap in r²SCAN with a U was mostly too narrow, by up to 1.8 eV.", "r²SCAN+U can choose the wrong magnetic order, or give one to a crystal that really has none."], "structure": {"cell": {"a": 8.202}, "sites": [["Ba", "8c", 0.25, 0.25, 0.25], ["Mn", "4a", 0, 0, 0], ["Mo", "4b", 0.5, 0.5, 0.5], ["O", "24e", 0.2653, 0, 0]], "relaxed_in": "r²SCAN+U (U = 1.7 eV on Mn and 2.7 eV on Mo)", "starting_structure": "a measured one from the Crystallography Open Database"}, "values": {"electronic_permittivity": 4.71, "refractive_index": 2.17, "principal_refractive_indices": [2.171, 2.171, 2.171], "birefringence": 0.0, "reflectance_below_the_gap": 0.136, "electronic_polarisability_Å3_per_formula_unit": 18.2, "electronic_permittivity_tensor": [[4.71, 0, 0], [0, 4.71, 0], [0, 0, 4.71]], "born_charges_e": [{"site": "Ba", "mean": 2.8}, {"site": "Mn", "mean": 3.21}, {"site": "Mo", "mean": 7.52}, {"site": "O", "mean": -2.72, "tensor": [[-4.42, 0, 0], [0, -1.87, 0], [0, 0, -1.87]]}]}, "ground_state": {"method": "r²SCAN+U", "program": "dft", "energy_above_hull_meV_per_atom": 0, "magnetic_order": "antiferromagnetic"}, "run_times": {"this_property": ["HSE06 single point (20 atoms, 25 k-points, spin-polarised): 28 s on 16 vCPUs (AMD EPYC).", "HSE06 DFPT permittivity and Born charges with their ground state (20 atoms, 25 k-points, spin-polarised): 7.3 min on 32 vCPUs (AMD EPYC).", "Together these used 4.0 vCPU-hours."]}}